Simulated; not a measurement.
{"subject": "Diffusion of P along the Σ9 (114)[1-10] symmetric tilt boundary of Cu (fcc)", "series": ["Solutes and the host's own atoms diffusing along the Σ9 (114)[1-10] symmetric tilt boundary of Cu (fcc), in which the moving element changes", "Diffusion of P along grain boundaries of Cu (fcc), in which the boundary changes", "Diffusion of P along the Σ9 (114)[1-10] symmetric tilt boundary of metals, in which the host changes"], "method": "Plane-wave PAW r²SCAN, at a cutoff of 450 eV, with no spin–orbit coupling, zero-point energy, tunnelling or entropy. The periodic cell has 216 sites and one defect, 10.1 Å from its images. Its size is fixed, as are the atoms at its second boundary, 11.5 Å away. The perfect crystal's cell has 108 sites, and meshes that are about as dense. A learned potential proposed the defect's forms and the hops between them, some of several atoms at once, within about 4.5 Å of the boundary. An optimiser of ours then relaxed on r²SCAN's forces the forms that might be lowest, and the forms and saddles of the lowest routes, aiming at 0.03 eV/Å, on 4 k-points and with a Gaussian smearing of 0.25 eV. Those runs had no spin. It passed by those of the host's hops that the potential, corrected by the case's DFT results, put about 0.3 eV or more under their route's top. For some lesser hop it found only a path that stays under the route's top, and no saddle. Hops in which atoms pass from site to site in a ring round the cell were left out. Each relaxed hop was traced from end to end, in steps that move no atom by more than about 1 Å, so a short one may have no points but its ends and its top. No frequencies were calculated. Each energy is a single point on 24 k-points, with a search for lower electronic states, extrapolated from a smearing of 0.15 eV. There the program solves a few k-points and interpolates to the rest, and the search's trials take a coarser mesh. The other methods are such single points on r²SCAN's deciding structures, on 24 k-points, scaled to their own volume of Cu: PBEsol (360 eV, lengths × 0.9964) and RPBE (360 eV, lengths × 1.0269). Lengths, charges and moments are r²SCAN's. A route is a chain of hops that carries P on without end, at least partly along the named direction, and its migration barrier is its highest point over that defect's lowest form. A guest and its vacancy or extra atom travel together, within about half the cell's width, so routes on which they part are left out. Each activation energy counts from the lowest state in its own cell, so where the boundary binds the mover it can have a higher one than the crystal and still carry more. An activation energy adds the cost of forming that defect from the lowest state of P in the same cell, with the host's atoms taken from or given to the perfect crystal.", "known_errors": "In random cases without a gap, a second search, twice as hard and on another potential, changed the easiest direction's value by 0.03 eV on average (2% of the mean value), and by over 0.1 eV in 4 of 32, and the other direction's by 0.02 eV on average (1% of the mean value), and by over 0.1 eV in 3 of 32. In tests, mostly of metals' grain boundaries, a new search in a cell of about twice the area changed the easiest direction's value by 0.15 eV on average (8% of the mean value), and by over 0.1 eV in 7 of 12, and the other direction's by 0.13 eV on average (6% of the mean value), and by over 0.1 eV in 3 of 11. One ordered boundary or interface at 0 K isn't a real one, which is more disordered and has many routes.", "lab_check": "This sort missed its lab check, of activation energies in metals. Differences between guests in one metal were off by 0.41 eV, or 148% of their measured size. Differences between metals' self-diffusion were off by 0.50 eV, or 54% of their measured size. Most guests' measurements are of the triple product, which includes segregation, and were compared with the route's top over the guest in the perfect crystal. The median of three of our higher-energy boundaries stood for a polycrystal. Each was taken in its easiest direction, though a real polycrystal needs the harder ones too.", "clean_boundary": {"method": "r²SCAN", "crystal": "fcc", "sigma": 9, "disorientation_deg": 38.94, "energy_J_m2": 0.664, "excess_volume_A": 0.12, "work_of_separation_J_m2": 3.12, "roomiest_hole_radius_A": 1.9, "roomiest_hole_radius_in_the_bulk_A": 1.79, "repeat_in_coincidence_cells": 1, "found_by": "A search of 12,279 trials on interatomic potentials, ranked by the learned PET-MAD, varied the grains' slide, the boundary's number of atoms and its repeat, at the crystal's composition. r²SCAN relaxed the lowest candidates, and this is the lowest of those that ended soundly, or the simplest that ties with it."}, "in_the_perfect_crystal": [{"defect": "P on a site", "searched": {"PET-MAD": {"starts": 5, "forms": 1}, "r²SCAN": {"forms": 1}}, "forms": [{"form": "A", "P": {"neighbours_A": {"Cu": [2.53, 2.53, 2.53, 2.53, 2.53, 2.53, 2.53, 2.53, 2.53, 2.53, 2.53, 2.53]}, "next_atom_beyond_those_A": 3.6, "Voronoi_volume_A3": 11.4, "from_the_nearest_Cu_site_A": 0.0, "Bader_charge_e": -0.57}, "over_the_lowest_form_eV": {"r²SCAN": 0.0}}], "lowest_form_over_the_lowest_state_of_P_here_eV": {"r²SCAN": 0.0, "PBEsol": 0.0, "RPBE": 0.0}}, {"defect": "P in place of Cu, with one Cu vacancy", "searched": {"PET-MAD": {"starts": 20, "forms": 5, "paths": 9}, "r²SCAN": {"forms": 1, "paths": 2}}, "forms": [{"form": "A", "P": {"neighbours_A": {"Cu": [2.48, 2.48, 2.48, 2.48, 2.5, 2.53, 2.53, 2.53, 2.53, 2.53, 2.54]}, "next_atom_beyond_those_A": 3.59, "Voronoi_volume_A3": 12.0, "from_the_nearest_Cu_site_A": 0.01, "Bader_charge_e": -0.57}, "emptiest_Cu_site_before_it_was_emptied": {"neighbours_A": {"Cu": [2.53, 2.53, 2.53, 2.53, 2.53, 2.53, 2.53, 2.53, 2.53, 2.53, 2.53, 2.53]}, "next_atom_beyond_those_A": 3.58, "Voronoi_volume_A3": 11.4}, "nearest_atom_to_that_site_now_A": 2.47, "P_to_that_A": 2.52, "over_the_lowest_form_eV": {"r²SCAN": 0.0}}], "lowest_form_over_the_lowest_state_of_P_here_eV": {"r²SCAN": 0.89, "PBEsol": 1.01, "RPBE": 0.78}, "main_hops": [{"hop": 1, "between_forms": ["A", "A"], "atoms_that_move_A": [["P", 2.52]], "P_at_the_top": {"neighbours_A": {"Cu": [2.25, 2.25, 2.26, 2.26]}, "next_atom_beyond_those_A": 2.73, "Voronoi_volume_A3": 14.1, "Bader_charge_e": -0.41}, "top_over_its_two_ends_eV": {"r²SCAN": [0.6, 0.6]}, "top_over_the_lowest_form_eV": {"r²SCAN": 0.6}}, {"hop": 2, "between_forms": ["A", "A"], "atoms_that_move_A": [["Cu", 2.42]], "Cu_at_the_top": {"neighbours_A": {"P": [2.25], "Cu": [2.34, 2.36, 2.37, 2.68, 2.68, 2.79, 2.79]}, "next_atom_beyond_those_A": 3.22, "Voronoi_volume_A3": 14.4, "Bader_charge_e": 0.15}, "top_over_its_two_ends_eV": {"r²SCAN": [0.62, 0.62]}, "top_over_the_lowest_form_eV": {"r²SCAN": 0.62}}], "lowest_route_in_any_direction": {"hops_in_a_repeat": 4, "repeat_A": 2.53, "highest_hop": 2, "migration_barrier_eV": {"r²SCAN": 0.62, "PBEsol": 0.63, "RPBE": 0.51}}}, {"defect": "P as an interstitial, or on a site beside an interstitial Cu atom", "searched": {"PET-MAD": {"starts": 59, "forms": 5, "paths": 168}, "r²SCAN": {"forms": 1, "paths": 1, "further_tops_looked_at": 1}}, "forms": [{"form": "A", "P": {"neighbours_A": {"Cu": [2.06, 2.15, 2.15, 2.15, 2.16, 2.39]}, "next_atom_beyond_those_A": 2.72, "Voronoi_volume_A3": 9.7, "from_the_nearest_Cu_site_A": 1.21, "Bader_charge_e": -0.44}, "host_atoms_well_off_their_sites": 1, "over_the_lowest_form_eV": {"r²SCAN": 0.0}}], "lowest_form_over_the_lowest_state_of_P_here_eV": {"r²SCAN": 2.29, "PBEsol": 2.41, "RPBE": 1.87}, "main_hops": [{"hop": 1, "between_forms": ["A", "A"], "atoms_that_move_A": [["P", 1.71], ["Cu", 1.21]], "P_at_the_top": {"neighbours_A": {"Cu": [2.02, 2.02, 2.27, 2.27, 2.28, 2.28]}, "next_atom_beyond_those_A": 2.79, "Voronoi_volume_A3": 9.8, "Bader_charge_e": -0.4}, "top_over_its_two_ends_eV": {"r²SCAN": [0.63, 0.63]}, "top_over_the_lowest_form_eV": {"r²SCAN": 0.63}}], "lowest_route_in_any_direction": {"hops_in_a_repeat": 2, "repeat_A": 2.53, "highest_hop": 1, "migration_barrier_eV": {"r²SCAN": 0.63, "PBEsol": 0.64, "RPBE": 0.55}}}], "at_the_boundary": [{"defect": "P on a site", "searched": {"PET-MAD": {"starts": 27, "forms": 11}, "r²SCAN": {"forms": 3}}, "forms": [{"form": "A", "P": {"height_A": 0.6, "neighbours_A": {"Cu": [2.37, 2.37, 2.41, 2.42, 2.44, 2.45, 2.53, 2.53, 2.55, 2.56, 2.85]}, "next_atom_beyond_those_A": 3.42, "Voronoi_volume_A3": 11.4, "from_the_nearest_Cu_site_A": 0.03, "Bader_charge_e": -0.55}, "over_the_lowest_form_eV": {"r²SCAN": 0.0}}], "lowest_form_over_the_lowest_state_of_P_here_eV": {"r²SCAN": 0.0, "PBEsol": 0.0, "RPBE": 0.0}}, {"defect": "P in place of Cu, with one Cu vacancy", "searched": {"PET-MAD": {"starts": 275, "forms": 246, "paths": 251}, "r²SCAN": {"forms": 12, "paths": 11, "further_tops_looked_at": 7}}, "forms": [{"form": "A", "P": {"height_A": 0.65, "neighbours_A": {"Cu": [2.32, 2.36, 2.37, 2.38, 2.38, 2.45, 2.46, 2.47, 2.49]}, "next_atom_beyond_those_A": 2.94, "Voronoi_volume_A3": 11.6, "from_the_nearest_Cu_site_A": 0.1, "Bader_charge_e": -0.55}, "emptiest_Cu_site_before_it_was_emptied": {"height_A": 0.6, "neighbours_A": {"Cu": [2.43, 2.43, 2.44, 2.46, 2.47, 2.47, 2.53, 2.53, 2.53, 2.53, 2.74]}, "next_atom_beyond_those_A": 3.39, "Voronoi_volume_A3": 11.6}, "nearest_atom_to_that_site_now_A": 2.24, "P_to_that_A": 2.58, "over_the_lowest_form_eV": {"r²SCAN": 0.0}}, {"form": "B", "P": {"height_A": 0.52, "neighbours_A": {"Cu": [2.35, 2.36, 2.36, 2.36, 2.36, 2.54, 2.55, 2.58, 2.58, 2.73]}, "next_atom_beyond_those_A": 3.46, "Voronoi_volume_A3": 11.9, "from_the_nearest_Cu_site_A": 0.08, "Bader_charge_e": -0.54}, "emptiest_Cu_site_before_it_was_emptied": {"height_A": 2.15, "neighbours_A": {"Cu": [2.44, 2.44, 2.45, 2.49, 2.49, 2.51, 2.51, 2.53, 2.53, 2.53, 2.53]}, "next_atom_beyond_those_A": 3.38, "Voronoi_volume_A3": 11.5}, "nearest_atom_to_that_site_now_A": 2.26, "P_to_that_A": 2.48, "over_the_lowest_form_eV": {"r²SCAN": 0.12}}, {"form": "C", "P": {"height_A": 0.57, "neighbours_A": {"Cu": [2.37, 2.37, 2.37, 2.37, 2.43, 2.43, 2.49, 2.55, 2.57, 2.78]}, "next_atom_beyond_those_A": 3.43, "Voronoi_volume_A3": 11.8, "from_the_nearest_Cu_site_A": 0.06, "Bader_charge_e": -0.55}, "emptiest_Cu_site_before_it_was_emptied": {"height_A": 0.04, "neighbours_A": {"Cu": [2.43, 2.43, 2.47, 2.47, 2.53, 2.53, 2.53, 2.53, 2.62, 2.62, 2.65, 2.65]}, "next_atom_beyond_those_A": 3.39, "Voronoi_volume_A3": 11.5}, "nearest_atom_to_that_site_now_A": 2.28, "P_to_that_A": 2.5, "over_the_lowest_form_eV": {"r²SCAN": 0.25}}, {"form": "D", "P": {"height_A": 1.15, "neighbours_A": {"Cu": [2.23, 2.26, 2.33, 2.34, 2.34, 2.34, 2.34]}, "next_atom_beyond_those_A": 3.29, "Voronoi_volume_A3": 12.7, "from_the_nearest_Cu_site_A": 1.38, "Bader_charge_e": -0.48}, "emptiest_Cu_site_before_it_was_emptied": {"height_A": 0.6, "neighbours_A": {"Cu": [2.43, 2.43, 2.44, 2.46, 2.47, 2.47, 2.53, 2.53, 2.53, 2.53, 2.74]}, "next_atom_beyond_those_A": 3.39, "Voronoi_volume_A3": 11.6}, "nearest_atom_to_that_site_now_A": 1.38, "P_to_that_A": 1.38, "over_the_lowest_form_eV": {"r²SCAN": 0.27}}, {"form": "E", "P": {"height_A": 0.01, "neighbours_A": {"Cu": [2.39, 2.39, 2.4, 2.41, 2.41, 2.48, 2.54, 2.56, 2.58, 2.71, 2.75]}, "next_atom_beyond_those_A": 3.36, "Voronoi_volume_A3": 11.8, "from_the_nearest_Cu_site_A": 0.05, "Bader_charge_e": -0.58}, "emptiest_Cu_site_before_it_was_emptied": {"height_A": 1.02, "neighbours_A": {"Cu": [2.43, 2.43, 2.44, 2.5, 2.5, 2.53, 2.53, 2.62, 2.62, 2.65, 2.65, 2.68]}, "next_atom_beyond_those_A": 3.46, "Voronoi_volume_A3": 11.6}, "nearest_atom_to_that_site_now_A": 2.29, "P_to_that_A": 2.61, "over_the_lowest_form_eV": {"r²SCAN": 0.32}}, {"form": "F", "P": {"height_A": 1.08, "neighbours_A": {"Cu": [2.31, 2.35, 2.39, 2.4, 2.43, 2.46, 2.63, 2.63, 2.69, 2.74, 2.79]}, "next_atom_beyond_those_A": 3.47, "Voronoi_volume_A3": 11.8, "from_the_nearest_Cu_site_A": 0.08, "Bader_charge_e": -0.56}, "emptiest_Cu_site_before_it_was_emptied": {"height_A": 1.02, "neighbours_A": {"Cu": [2.43, 2.43, 2.44, 2.5, 2.5, 2.53, 2.53, 2.62, 2.62, 2.65, 2.65, 2.68]}, "next_atom_beyond_those_A": 3.46, "Voronoi_volume_A3": 11.6}, "nearest_atom_to_that_site_now_A": 2.18, "P_to_that_A": 2.57, "over_the_lowest_form_eV": {"r²SCAN": 0.35}}, {"form": "G", "P": {"height_A": 1.03, "neighbours_A": {"Cu": [2.33, 2.38, 2.38, 2.46, 2.48, 2.52, 2.54, 2.62, 2.65, 2.67, 2.71]}, "next_atom_beyond_those_A": 3.51, "Voronoi_volume_A3": 12.0, "from_the_nearest_Cu_site_A": 0.03, "Bader_charge_e": -0.57}, "emptiest_Cu_site_before_it_was_emptied": {"height_A": 0.04, "neighbours_A": {"Cu": [2.43, 2.43, 2.47, 2.47, 2.53, 2.53, 2.53, 2.53, 2.62, 2.62, 2.65, 2.65]}, "next_atom_beyond_those_A": 3.39, "Voronoi_volume_A3": 11.5}, "nearest_atom_to_that_site_now_A": 2.31, "P_to_that_A": 2.61, "over_the_lowest_form_eV": {"r²SCAN": 0.5}}], "lowest_form_over_the_lowest_state_of_P_here_eV": {"r²SCAN": 0.58, "PBEsol": 0.69, "RPBE": 0.5}, "main_hops": [{"hop": 1, "between_forms": ["A", "D"], "atoms_that_move_A": [["P", 1.42]], "P_at_the_top": {"height_A": 0.94, "neighbours_A": {"Cu": [2.24, 2.28, 2.28, 2.29, 2.3]}, "next_atom_beyond_those_A": 2.73, "Voronoi_volume_A3": 12.8, "Bader_charge_e": -0.48}, "top_over_its_two_ends_eV": {"r²SCAN": [0.41, 0.14]}, "top_over_the_lowest_form_eV": {"r²SCAN": 0.41}}, {"hop": 2, "between_forms": ["C", "B"], "atoms_that_move_A": [["Cu", 2.31]], "Cu_at_the_top": {"height_A": 1.08, "neighbours_A": {"P": [2.28], "Cu": [2.33, 2.37, 2.42, 2.53, 2.62, 2.71]}, "next_atom_beyond_those_A": 2.94, "Voronoi_volume_A3": 14.1, "Bader_charge_e": 0.15}, "top_over_its_two_ends_eV": {"r²SCAN": [0.38, 0.51]}, "top_over_the_lowest_form_eV": {"r²SCAN": 0.63}}, {"hop": 3, "between_forms": ["one that isn't listed", "one that isn't listed"], "atoms_that_move_A": [["P", 2.36]], "P_at_the_top": {"height_A": 0.48, "neighbours_A": {"Cu": [2.21, 2.25, 2.27, 2.35, 2.53, 2.59]}, "next_atom_beyond_those_A": 2.99, "Voronoi_volume_A3": 14.0, "Bader_charge_e": -0.45}, "top_over_the_lowest_form_eV": {"r²SCAN": 0.8}}, {"hop": 4, "between_forms": ["E", "G"], "atoms_that_move_A": [["P", 2.6]], "P_at_the_top": {"height_A": 0.52, "neighbours_A": {"Cu": [2.24, 2.26, 2.28, 2.35, 2.4, 2.69, 2.7, 2.74, 2.88]}, "next_atom_beyond_those_A": 3.31, "Voronoi_volume_A3": 13.4, "Bader_charge_e": -0.47}, "top_over_its_two_ends_eV": {"r²SCAN": [0.51, 0.33]}, "top_over_the_lowest_form_eV": {"r²SCAN": 0.83}}, {"hop": 5, "between_forms": ["F", "G"], "atoms_that_move_A": [["Cu", 2.56]], "Cu_at_the_top": {"height_A": 0.59, "neighbours_A": {"P": [2.26], "Cu": [2.33, 2.39, 2.4, 2.46, 2.6, 2.62, 2.75, 2.85]}, "next_atom_beyond_those_A": 3.27, "Voronoi_volume_A3": 13.7, "Bader_charge_e": 0.11}, "top_over_its_two_ends_eV": {"r²SCAN": [0.49, 0.34]}, "top_over_the_lowest_form_eV": {"r²SCAN": 0.84}}], "lowest_route_along_[1-10]": {"hops_in_a_repeat": 6, "repeat_A": {"[1-10]": 2.53, "[22-1]": 0.0}, "highest_hop": 2, "migration_barrier_eV": {"r²SCAN": 0.63, "PBEsol": 0.64, "RPBE": 0.54}}, "lowest_route_along_[22-1]": {"hops_in_a_repeat": 22, "repeat_A": {"[1-10]": 2.53, "[22-1]": 10.73}, "highest_hop": 5, "migration_barrier_eV": {"r²SCAN": 0.84, "PBEsol": 0.85, "RPBE": 0.74}}}, {"defect": "P as an interstitial, or on a site beside an interstitial Cu atom", "searched": {"PET-MAD": {"starts": 167, "forms": 45, "paths": 499}, "r²SCAN": {"forms": 9, "paths": 8, "further_tops_looked_at": 24}}, "forms": [{"form": "A", "P": {"height_A": 0.9, "neighbours_A": {"Cu": [2.13, 2.17, 2.17, 2.28, 2.28, 2.49, 2.49, 2.57]}, "next_atom_beyond_those_A": 2.95, "Voronoi_volume_A3": 10.2, "from_the_nearest_Cu_site_A": 1.18, "Bader_charge_e": -0.51}, "host_atoms_well_off_their_sites": 1, "over_the_lowest_form_eV": {"r²SCAN": 0.0}}, {"form": "B", "P": {"height_A": 2.5, "neighbours_A": {"Cu": [2.13, 2.18, 2.19, 2.21, 2.3, 2.46, 2.66, 2.68]}, "next_atom_beyond_those_A": 2.82, "Voronoi_volume_A3": 10.6, "from_the_nearest_Cu_site_A": 1.17, "Bader_charge_e": -0.48}, "host_atoms_well_off_their_sites": 1, "over_the_lowest_form_eV": {"r²SCAN": 0.28}}, {"form": "C", "P": {"height_A": 3.1, "neighbours_A": {"Cu": [2.08, 2.17, 2.18, 2.22, 2.22]}, "next_atom_beyond_those_A": 2.54, "Voronoi_volume_A3": 10.2, "from_the_nearest_Cu_site_A": 1.14, "Bader_charge_e": -0.48}, "host_atoms_well_off_their_sites": 1, "over_the_lowest_form_eV": {"r²SCAN": 0.36}}, {"form": "D", "P": {"height_A": 2.24, "neighbours_A": {"Cu": [2.11, 2.13, 2.19, 2.2, 2.35, 2.37, 2.48, 2.58]}, "next_atom_beyond_those_A": 3.13, "Voronoi_volume_A3": 10.1, "from_the_nearest_Cu_site_A": 1.28, "Bader_charge_e": -0.48}, "host_atoms_well_off_their_sites": 1, "over_the_lowest_form_eV": {"r²SCAN": 0.37}}, {"form": "E", "P": {"height_A": 1.71, "neighbours_A": {"Cu": [2.36, 2.38, 2.39, 2.4, 2.46, 2.47, 2.48, 2.5, 2.53, 2.56, 2.61]}, "next_atom_beyond_those_A": 3.18, "Voronoi_volume_A3": 11.0, "from_the_nearest_Cu_site_A": 0.13, "Bader_charge_e": -0.57}, "Cu_atom_farthest_off_a_site": {"height_A": 1.06, "neighbours_A": {"Cu": [2.22, 2.22, 2.26, 2.39, 2.47, 2.52, 2.61, 2.66, 2.75], "P": [2.36]}, "next_atom_beyond_those_A": 3.14, "Voronoi_volume_A3": 10.7, "from_the_nearest_Cu_site_A": 1.25}, "P_to_that_A": 2.36, "host_atoms_well_off_their_sites": 3, "over_the_lowest_form_eV": {"r²SCAN": 0.83}}], "lowest_form_over_the_lowest_state_of_P_here_eV": {"r²SCAN": 1.05, "PBEsol": 1.14, "RPBE": 0.85}, "main_hops": [{"hop": 1, "between_forms": ["B", "B"], "atoms_that_move_A": [["P", 1.02]], "P_at_the_top": {"height_A": 2.53, "neighbours_A": {"Cu": [2.15, 2.15, 2.15, 2.27, 2.28, 2.28, 2.53]}, "next_atom_beyond_those_A": 3.1, "Voronoi_volume_A3": 10.5, "Bader_charge_e": -0.47}, "top_over_its_two_ends_eV": {"r²SCAN": [0.05, 0.05]}, "top_over_the_lowest_form_eV": {"r²SCAN": 0.33}}, {"hop": 2, "between_forms": ["C", "C"], "atoms_that_move_A": [["Cu", 0.6]], "Cu_at_the_top": {"height_A": 1.15, "neighbours_A": {"P": [2.07], "Cu": [2.22, 2.43, 2.43, 2.45, 2.45, 2.63, 2.64, 2.74, 2.77]}, "next_atom_beyond_those_A": 3.08, "Voronoi_volume_A3": 11.2, "Bader_charge_e": -0.02}, "top_over_its_two_ends_eV": {"r²SCAN": [0.01, 0.01]}, "top_over_the_lowest_form_eV": {"r²SCAN": 0.37}}, {"hop": 3, "between_forms": ["B", "C"], "atoms_that_move_A": [["P", 2.09], ["Cu", 1.07]], "P_at_the_top": {"height_A": 2.81, "neighbours_A": {"Cu": [2.11, 2.17, 2.29, 2.32, 2.33, 2.33, 2.53]}, "next_atom_beyond_those_A": 2.9, "Voronoi_volume_A3": 10.9, "Bader_charge_e": -0.47}, "top_over_its_two_ends_eV": {"r²SCAN": [0.14, 0.05]}, "top_over_the_lowest_form_eV": {"r²SCAN": 0.42}}, {"hop": 4, "between_forms": ["one that isn't listed", "one that isn't listed"], "atoms_that_move_A": [["P", 2.44], ["Cu", 1.44]], "P_at_the_top": {"height_A": 0.71, "neighbours_A": {"Cu": [2.15, 2.19, 2.24, 2.32, 2.33, 2.46, 2.47, 2.55, 2.79]}, "next_atom_beyond_those_A": 3.15, "Voronoi_volume_A3": 11.0, "Bader_charge_e": -0.47}, "top_over_the_lowest_form_eV": {"r²SCAN": 1.08}}, {"hop": 5, "between_forms": ["one that isn't listed", "one that isn't listed"], "atoms_that_move_A": [["P", 2.19], ["Cu", 1.65], ["Cu", 1.16], ["Cu", 0.94]], "P_at_the_top": {"height_A": 0.87, "neighbours_A": {"Cu": [2.09, 2.13, 2.23, 2.26, 2.27, 2.3, 2.44, 2.6]}, "next_atom_beyond_those_A": 2.87, "Voronoi_volume_A3": 9.9, "Bader_charge_e": -0.49}, "top_over_the_lowest_form_eV": {"r²SCAN": 1.09}}, {"hop": 6, "between_forms": ["E", "D"], "atoms_that_move_A": [["Cu", 2.42], ["P", 1.96], ["Cu", 1.28], ["Cu", 1.15]], "P_at_the_top": {"height_A": 2.12, "neighbours_A": {"Cu": [2.09, 2.13, 2.25, 2.28, 2.3, 2.34, 2.48]}, "next_atom_beyond_those_A": 2.81, "Voronoi_volume_A3": 10.3, "Bader_charge_e": -0.48}, "top_over_its_two_ends_eV": {"r²SCAN": [0.32, 0.78]}, "top_over_the_lowest_form_eV": {"r²SCAN": 1.15}}], "lowest_route_along_[1-10]": {"hops_in_a_repeat": 4, "repeat_A": {"[1-10]": 2.53, "[22-1]": 0.0}, "highest_hop": 3, "migration_barrier_eV": {"r²SCAN": 0.42, "PBEsol": 0.42, "RPBE": 0.36}}, "lowest_route_along_[22-1]": {"hops_in_a_repeat": 14, "repeat_A": {"[1-10]": 2.53, "[22-1]": 10.73}, "highest_hop": 6, "migration_barrier_eV": {"r²SCAN": 1.15, "PBEsol": 1.17, "RPBE": 0.97}}}], "result": {"in the perfect crystal": {"carried_in_r²SCAN_by": "P in place of Cu, with one Cu vacancy", "activation_energy_eV": {"r²SCAN": 1.5, "PBEsol": 1.64, "RPBE": 1.29}}, "along [1-10]": {"carried_in_r²SCAN_by": "P in place of Cu, with one Cu vacancy", "activation_energy_eV": {"r²SCAN": 1.21, "PBEsol": 1.34, "RPBE": 1.04}}, "along [22-1]": {"carried_in_r²SCAN_by": "P in place of Cu, with one Cu vacancy", "activation_energy_eV": {"r²SCAN": 1.42, "PBEsol": 1.54, "RPBE": 1.23}}, "segregation_energy_eV_negative_if_bound": {"r²SCAN": -0.38, "PBEsol": -0.37, "RPBE": -0.32}, "easiest_top_over_the_lowest_state_in_the_perfect_crystal_eV": {"r²SCAN": 0.83, "PBEsol": 0.97, "RPBE": 0.72}, "easiest_direction_less_the_perfect_crystal_eV": {"r²SCAN": -0.29, "PBEsol": -0.3, "RPBE": -0.25}, "agreement": "The methods agree on the sign. In r²SCAN, PBEsol and RPBE the activation energy is lower along the boundary. They span 0.05 eV, or 17% of the largest.", "with_the_segregation_energy_counted": {"about": "That difference plus the segregation energy is the change in the activation energy of the flux of P, while it's dilute and in equilibrium with the perfect crystal. A strongly bound one soon fills its sites, and then gains less.", "easiest_direction_less_the_perfect_crystal_eV": {"r²SCAN": -0.67, "PBEsol": -0.67, "RPBE": -0.57}, "agreement": "The methods agree on the sign. In r²SCAN, PBEsol and RPBE that flux has a lower activation energy along the boundary. They span 0.10 eV, or 15% of the largest."}, "log10_rates": {"about": "The common logarithm of (kT/h) exp(−E/kT), per second, with that activation energy as E. The prefactor is assumed, and entropies and correlation are left out, so it may be off by a few powers of ten.", "at_100_C": {"easiest direction": {"r²SCAN": -3.5, "PBEsol": -5.2, "RPBE": -1.2, "spread": 4.0}, "perfect crystal": {"r²SCAN": -7.4, "PBEsol": -9.3, "RPBE": -4.5, "spread": 4.8}}, "at_400_C": {"easiest direction": {"r²SCAN": 4.1, "PBEsol": 3.1, "RPBE": 5.4, "spread": 2.3}, "perfect crystal": {"r²SCAN": 1.9, "PBEsol": 0.9, "RPBE": 3.5, "spread": 2.6}}}}, "structures": {"of": "P in place of Cu, with one Cu vacancy, at the boundary, relaxed in r²SCAN", "cell_A": [[10.1135, 0.0, 0.0], [5.0567, 10.727, 0.0], [0.0, 0.0, 22.9923]], "boundary_at_z_A": 11.5, "symbols": "Cu Cu Cu Cu Cu Cu Cu Cu Cu Cu Cu Cu Cu Cu Cu Cu Cu Cu Cu Cu Cu Cu Cu Cu Cu Cu Cu Cu Cu Cu Cu Cu Cu Cu Cu Cu Cu Cu Cu Cu Cu Cu Cu Cu Cu Cu Cu Cu Cu Cu Cu Cu Cu Cu Cu Cu Cu Cu Cu Cu Cu Cu Cu Cu Cu Cu Cu Cu Cu Cu Cu Cu Cu Cu Cu Cu Cu Cu Cu Cu Cu Cu Cu Cu Cu Cu Cu Cu Cu Cu Cu Cu Cu Cu Cu Cu Cu Cu Cu Cu Cu Cu Cu Cu Cu Cu Cu Cu Cu Cu Cu Cu Cu Cu Cu Cu Cu Cu Cu Cu Cu Cu Cu Cu Cu Cu Cu Cu Cu Cu Cu Cu Cu Cu Cu Cu Cu Cu Cu Cu Cu Cu Cu Cu Cu Cu Cu Cu Cu Cu Cu Cu Cu Cu Cu Cu Cu Cu Cu Cu Cu Cu Cu Cu Cu Cu Cu Cu Cu Cu Cu Cu Cu Cu Cu Cu Cu Cu Cu Cu Cu Cu Cu Cu Cu Cu Cu Cu Cu Cu Cu Cu Cu Cu Cu Cu Cu Cu Cu Cu Cu Cu Cu Cu Cu Cu Cu Cu Cu Cu Cu Cu Cu Cu P", "lowest_form_A": [[0.63, 7.99, 0.04], [0.63, 4.64, 0.6], [0.63, 0.58, 1.02], [1.9, 6.6, 1.58], [0.63, 1.24, 21.41], [1.9, 5.94, 21.98], [1.9, 10.0, 22.39], [1.9, 2.62, 22.96], [3.16, 7.99, 0.04], [3.16, 4.64, 0.6], [3.16, 0.58, 1.02], [4.42, 6.6, 1.58], [3.16, 1.24, 21.41], [4.42, 5.94, 21.98], [4.42, 10.0, 22.39], [4.42, 2.62, 22.96], [5.69, 7.99, 0.04], [5.69, 4.64, 0.6], [5.69, 0.58, 1.02], [6.95, 6.6, 1.58], [5.69, 1.24, 21.41], [6.95, 5.94, 21.98], [6.95, 10.0, 22.39], [6.95, 2.62, 22.96], [8.22, 7.99, 0.04], [8.22, 4.64, 0.6], [8.22, 0.58, 1.02], [9.48, 6.6, 1.58], [8.22, 1.24, 21.41], [9.48, 5.94, 21.98], [9.48, 10.0, 22.39], [9.48, 2.62, 22.96], [1.9, 9.21, 2.02], [0.63, 2.74, 2.15], [0.63, 5.03, 3.03], [1.9, 0.83, 3.16], [0.63, 7.45, 3.58], [1.9, 3.25, 4.22], [0.63, 9.74, 4.3], [1.9, 5.71, 5.05], [0.64, 1.4, 5.26], [1.9, 8.02, 5.75], [0.64, 3.93, 6.26], [1.89, 10.33, 6.43], [0.64, 6.29, 7.21], [1.91, 2.08, 7.3], [0.63, 8.59, 7.91], [1.91, 4.46, 8.37], [0.64, 0.3, 8.49], [0.66, 2.55, 9.41], [1.9, 6.82, 9.49], [1.9, 9.45, 9.89], [0.64, 4.71, 10.52], [0.63, 8.11, 11.46], [1.93, 2.45, 11.59], [1.9, 6.08, 12.08], [1.89, 10.14, 12.5], [0.66, 4.09, 13.05], [0.64, 1.54, 13.65], [1.9, 7.98, 13.64], [1.91, 5.68, 14.5], [0.62, 9.9, 14.64], [1.9, 3.28, 15.09], [0.63, 7.47, 15.7], [1.9, 0.97, 15.84], [0.63, 5.0, 16.53], [1.9, 9.32, 16.73], [0.63, 2.69, 17.25], [1.9, 6.78, 17.73], [0.63, 0.37, 17.95], [1.9, 4.4, 18.68], [0.63, 8.63, 18.76], [1.9, 2.11, 19.42], [0.63, 6.2, 19.83], [1.9, 10.4, 19.97], [1.9, 8.11, 20.84], [0.63, 3.85, 20.98], [4.43, 9.21, 2.02], [3.16, 2.74, 2.15], [3.16, 5.03, 3.03], [4.42, 0.83, 3.16], [3.16, 7.46, 3.58], [4.43, 3.25, 4.23], [3.17, 9.75, 4.31], [4.43, 5.72, 5.04], [3.16, 1.4, 5.25], [4.43, 8.02, 5.75], [3.16, 3.93, 6.25], [4.44, 10.34, 6.46], [3.16, 6.29, 7.2], [4.42, 2.09, 7.28], [3.16, 8.59, 7.91], [4.42, 4.5, 8.36], [3.2, 0.3, 8.49], [3.2, 2.53, 9.4], [4.42, 6.84, 9.49], [4.41, 9.44, 9.88], [3.15, 4.66, 10.53], [3.16, 8.1, 11.46], [4.41, 2.59, 11.57], [4.41, 6.07, 12.09], [4.45, 10.17, 12.5], [3.15, 4.07, 13.04], [3.19, 1.54, 13.62], [4.43, 7.99, 13.62], [4.42, 5.68, 14.5], [3.17, 9.9, 14.64], [4.44, 3.27, 15.08], [3.17, 7.46, 15.71], [4.43, 0.97, 15.83], [3.16, 5.0, 16.54], [4.43, 9.32, 16.74], [3.16, 2.69, 17.25], [4.43, 6.78, 17.73], [3.16, 0.37, 17.96], [4.43, 4.4, 18.68], [3.16, 8.63, 18.76], [4.43, 2.11, 19.42], [3.16, 6.2, 19.83], [4.42, 10.4, 19.97], [4.42, 8.11, 20.84], [3.16, 3.85, 20.98], [6.95, 9.21, 2.02], [5.69, 2.74, 2.15], [5.69, 5.03, 3.03], [6.95, 0.83, 3.16], [5.69, 7.46, 3.58], [6.96, 3.25, 4.23], [5.69, 9.75, 4.32], [6.96, 5.72, 5.05], [5.69, 1.4, 5.25], [6.96, 8.03, 5.76], [5.69, 3.94, 6.26], [6.96, 10.34, 6.48], [5.69, 6.31, 7.2], [6.95, 2.09, 7.27], [5.7, 8.59, 7.93], [6.95, 4.52, 8.35], [5.69, 0.3, 8.45], [5.69, 2.59, 9.36], [6.96, 6.86, 9.49], [6.97, 9.51, 9.94], [5.69, 4.74, 10.5], [5.72, 0.68, 10.85], [5.7, 8.06, 11.44], [6.95, 2.69, 11.54], [6.96, 6.07, 12.09], [6.98, 10.31, 12.41], [5.68, 4.1, 13.06], [5.69, 1.5, 13.52], [6.96, 8.04, 13.59], [6.96, 5.71, 14.49], [5.7, 9.91, 14.64], [6.96, 3.27, 15.07], [5.7, 7.47, 15.69], [6.95, 0.97, 15.81], [5.69, 5.01, 16.52], [6.96, 9.32, 16.74], [5.69, 2.69, 17.25], [6.96, 6.78, 17.73], [5.69, 0.37, 17.95], [6.95, 4.41, 18.68], [5.69, 8.63, 18.76], [6.95, 2.11, 19.42], [5.69, 6.2, 19.83], [6.95, 10.4, 19.97], [6.95, 8.11, 20.85], [5.69, 3.85, 20.98], [9.48, 9.2, 2.02], [8.22, 2.74, 2.15], [8.22, 5.03, 3.03], [9.48, 0.83, 3.17], [8.22, 7.46, 3.58], [9.48, 3.25, 4.23], [8.21, 9.75, 4.32], [9.49, 5.71, 5.05], [8.22, 1.39, 5.26], [9.48, 8.02, 5.76], [8.22, 3.94, 6.26], [9.48, 10.34, 6.45], [8.23, 6.31, 7.21], [9.49, 2.08, 7.29], [8.22, 8.61, 7.95], [9.5, 4.49, 8.36], [8.2, 0.3, 8.43], [8.2, 2.6, 9.34], [9.49, 6.84, 9.49], [9.48, 9.48, 9.92], [8.23, 4.74, 10.5], [8.23, 0.68, 10.86], [8.22, 8.1, 11.45], [9.49, 2.65, 11.56], [9.49, 6.08, 12.09], [9.44, 10.22, 12.45], [8.23, 4.11, 13.06], [8.21, 1.52, 13.55], [9.48, 8.01, 13.61], [9.49, 5.7, 14.49], [8.21, 9.92, 14.62], [9.48, 3.27, 15.07], [8.22, 7.48, 15.68], [9.48, 0.97, 15.82], [8.22, 5.01, 16.52], [9.48, 9.32, 16.73], [8.22, 2.69, 17.24], [9.48, 6.78, 17.73], [8.22, 0.37, 17.95], [9.48, 4.41, 18.68], [8.22, 8.63, 18.77], [9.48, 2.11, 19.42], [8.22, 6.2, 19.83], [9.48, 10.4, 19.97], [9.48, 8.11, 20.84], [8.22, 3.85, 20.98], [0.58, 0.65, 10.84]], "top_of_the_easiest_route_A": [[0.63, 7.99, 0.04], [0.63, 4.64, 0.6], [0.63, 0.58, 1.02], [1.9, 6.6, 1.58], [0.63, 1.24, 21.41], [1.9, 5.94, 21.98], [1.9, 10.0, 22.39], [1.9, 2.62, 22.96], [3.16, 7.99, 0.04], [3.16, 4.64, 0.6], [3.16, 0.58, 1.02], [4.42, 6.6, 1.58], [3.16, 1.24, 21.41], [4.42, 5.94, 21.98], [4.42, 10.0, 22.39], [4.42, 2.62, 22.96], [5.69, 7.99, 0.04], [5.69, 4.64, 0.6], [5.69, 0.58, 1.02], [6.95, 6.6, 1.58], [5.69, 1.24, 21.41], [6.95, 5.94, 21.98], [6.95, 10.0, 22.39], [6.95, 2.62, 22.96], [8.22, 7.99, 0.04], [8.22, 4.64, 0.6], [8.22, 0.58, 1.02], [9.48, 6.6, 1.58], [8.22, 1.24, 21.41], [9.48, 5.94, 21.98], [9.48, 10.0, 22.39], [9.48, 2.62, 22.96], [1.9, 9.21, 2.01], [0.65, 2.75, 2.14], [0.65, 5.03, 3.02], [1.91, 0.84, 3.17], [0.64, 7.46, 3.58], [1.92, 3.27, 4.22], [0.64, 9.75, 4.29], [1.92, 5.73, 5.04], [0.66, 1.43, 5.27], [1.9, 8.03, 5.75], [0.67, 3.95, 6.24], [1.91, 10.35, 6.44], [0.66, 6.3, 7.21], [1.93, 2.12, 7.34], [0.62, 8.61, 7.91], [1.9, 4.42, 8.38], [0.64, 0.49, 8.65], [1.45, 2.69, 10.42], [1.89, 6.87, 9.46], [1.87, 9.47, 9.9], [0.56, 4.88, 10.42], [0.6, 8.07, 11.45], [1.88, 6.06, 12.08], [1.83, 10.12, 12.5], [0.65, 4.05, 12.97], [0.6, 1.49, 13.59], [1.88, 7.95, 13.63], [1.88, 5.64, 14.48], [0.6, 9.87, 14.64], [1.88, 3.24, 15.05], [0.62, 7.44, 15.7], [1.88, 0.94, 15.8], [0.62, 4.97, 16.53], [1.88, 9.29, 16.74], [0.62, 2.67, 17.24], [1.88, 6.76, 17.74], [0.61, 0.35, 17.94], [1.88, 4.39, 18.68], [0.62, 8.62, 18.77], [1.88, 2.09, 19.41], [0.62, 6.19, 19.83], [1.88, 10.39, 19.97], [1.88, 8.11, 20.85], [0.63, 3.84, 20.98], [4.43, 9.22, 2.02], [3.18, 2.75, 2.15], [3.18, 5.04, 3.03], [4.43, 0.83, 3.16], [3.17, 7.47, 3.58], [4.45, 3.26, 4.24], [3.18, 9.76, 4.32], [4.44, 5.75, 5.05], [3.17, 1.41, 5.26], [4.43, 8.07, 5.77], [3.19, 3.95, 6.26], [4.46, 10.39, 6.51], [3.16, 6.31, 7.2], [4.51, 2.09, 7.2], [3.16, 8.62, 7.93], [4.49, 4.57, 8.32], [3.2, 0.33, 8.48], [3.46, 2.6, 9.26], [4.41, 6.89, 9.48], [4.42, 9.51, 9.93], [3.11, 4.71, 10.48], [3.05, 0.8, 10.91], [3.14, 8.09, 11.45], [4.41, 2.73, 11.51], [4.37, 6.04, 12.08], [4.37, 10.14, 12.51], [3.1, 4.04, 13.01], [3.15, 1.49, 13.54], [4.41, 7.96, 13.62], [4.39, 5.66, 14.49], [3.13, 9.86, 14.64], [4.4, 3.24, 15.06], [3.14, 7.43, 15.7], [4.41, 0.94, 15.81], [3.14, 4.97, 16.53], [4.4, 9.29, 16.74], [3.14, 2.67, 17.24], [4.41, 6.76, 17.74], [3.14, 0.35, 17.94], [4.41, 4.39, 18.68], [3.14, 8.61, 18.77], [4.41, 2.1, 19.41], [3.15, 6.19, 19.83], [4.41, 10.39, 19.96], [4.41, 8.11, 20.85], [3.16, 3.84, 20.98], [6.95, 9.22, 2.02], [5.7, 2.75, 2.15], [5.7, 5.04, 3.04], [6.97, 0.83, 3.15], [5.69, 7.48, 3.58], [6.98, 3.26, 4.23], [5.7, 9.78, 4.34], [6.98, 5.76, 5.05], [5.73, 1.39, 5.22], [6.96, 8.08, 5.76], [5.73, 3.98, 6.24], [6.94, 10.4, 6.53], [5.72, 6.37, 7.19], [7.02, 2.11, 7.24], [5.68, 8.68, 7.95], [7.0, 4.55, 8.33], [5.7, 0.32, 8.46], [5.86, 2.61, 9.33], [6.94, 6.88, 9.48], [6.95, 9.49, 9.92], [5.66, 4.77, 10.47], [5.61, 0.72, 10.88], [5.66, 8.03, 11.44], [6.94, 2.72, 11.54], [6.93, 6.05, 12.1], [6.89, 10.15, 12.5], [5.66, 4.1, 13.07], [5.65, 1.49, 13.5], [6.93, 7.96, 13.62], [6.94, 5.66, 14.51], [5.66, 9.86, 14.66], [6.93, 3.24, 15.07], [5.67, 7.43, 15.7], [6.92, 0.94, 15.8], [5.67, 4.98, 16.52], [6.94, 9.29, 16.74], [5.67, 2.67, 17.24], [6.94, 6.76, 17.73], [5.67, 0.35, 17.95], [6.94, 4.39, 18.67], [5.67, 8.61, 18.77], [6.94, 2.1, 19.41], [5.68, 6.19, 19.83], [6.94, 10.39, 19.96], [6.94, 8.11, 20.85], [5.68, 3.84, 20.97], [9.48, 9.21, 2.01], [8.23, 2.75, 2.15], [8.23, 5.04, 3.03], [9.5, 0.84, 3.16], [8.22, 7.48, 3.58], [9.51, 3.26, 4.22], [8.22, 9.77, 4.33], [9.51, 5.74, 5.04], [8.26, 1.4, 5.24], [9.49, 8.04, 5.75], [8.26, 3.97, 6.24], [9.49, 10.35, 6.44], [8.25, 6.34, 7.19], [9.54, 2.12, 7.28], [8.21, 8.64, 7.92], [9.52, 4.49, 8.33], [8.2, 0.33, 8.45], [8.33, 2.61, 9.34], [9.46, 6.9, 9.46], [9.46, 9.49, 9.92], [8.2, 4.75, 10.48], [8.13, 0.7, 10.87], [8.19, 8.08, 11.46], [9.44, 2.64, 11.57], [9.45, 6.07, 12.11], [9.41, 10.14, 12.49], [8.21, 4.1, 13.07], [8.16, 1.49, 13.54], [9.46, 7.97, 13.63], [9.48, 5.66, 14.5], [8.18, 9.87, 14.64], [9.48, 3.24, 15.04], [8.2, 7.44, 15.7], [9.45, 0.94, 15.81], [8.21, 4.97, 16.52], [9.46, 9.29, 16.73], [8.2, 2.66, 17.23], [9.47, 6.76, 17.74], [8.2, 0.35, 17.94], [9.47, 4.39, 18.68], [8.2, 8.61, 18.77], [9.47, 2.09, 19.41], [8.21, 6.19, 19.83], [9.47, 10.39, 19.96], [9.47, 8.1, 20.85], [8.21, 3.84, 20.98], [0.55, 0.68, 11.01]]}, "run_times": ["search for forms and paths on the learned potential PET-MAD, 24 runs (107 to 217 atoms): 2 to 2,527 s each on 8 vCPUs (AMD EPYC, AMD EPYC 9755, Intel Xeon).", "search for forms and paths on the learned potential PET-MAD, 2 runs (215 to 217 atoms): 2,085 to 12,875 s each on 16 vCPUs (AMD EPYC 9755).", "force constants on the learned potential PET-MAD, from which DFT's optimiser starts, 24 runs (215 to 217 atoms): 87 to 458 s each on 8 vCPUs (AMD EPYC 9755).", "r²SCAN relaxations of forms, paths and saddles in the DFT code, 31 runs (215 to 217 atoms): 12 to 91 s each on one H100.", "r²SCAN single point, with a search for lower electronic states, in the DFT code, 24 runs (215 to 217 atoms): 57 to 117 s each on one H100.", "PBEsol stresses of the perfect crystal, for its lattice, in the DFT code (1 atoms): 4 s on 16 vCPUs (AMD EPYC).", "PBEsol single point, with a search for lower electronic states, in the DFT code, 10 runs (215 to 217 atoms): 33 to 43 s each on one H100.", "RPBE stresses of the perfect crystal, for its lattice, in the DFT code (1 atoms): 5 s on 16 vCPUs (AMD EPYC).", "RPBE single point, with a search for lower electronic states, in the DFT code, 10 runs (215 to 217 atoms): 35 to 41 s each on one H100.", "r²SCAN single point, with a search for lower electronic states, in the DFT code, 4 runs (107 to 216 atoms): 30 to 57 s each on one H200.", "PBEsol single point, with a search for lower electronic states, in the DFT code (216 atoms): 32 s on one H200.", "RPBE single point, with a search for lower electronic states, in the DFT code (216 atoms): 31 s on one H200.", "r²SCAN relaxations of forms, paths and saddles in the DFT code, 8 runs (107 to 109 atoms): 58 to 1,344 s each on 8 vCPUs (AMD EPYC).", "r²SCAN single point, with a search for lower electronic states, in the DFT code, 4 runs (108 to 109 atoms): 359 to 371 s each on 16 vCPUs (AMD EPYC).", "PBEsol single point, with a search for lower electronic states, in the DFT code, 7 runs (107 to 109 atoms): 307 to 333 s each on 8 vCPUs (AMD EPYC).", "RPBE single point, with a search for lower electronic states, in the DFT code, 7 runs (107 to 109 atoms): 325 to 412 s each on 8 vCPUs (AMD EPYC)."]}